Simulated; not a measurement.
{"formula": "Bi8Se9", "space_group": "R-3m", "property": "orbital make-up of the electronic states", "method": {"name": "r²SCAN+rVV10, with Löwdin's projections of the states", "program": "our DFT code", "known_error": "In our tests on 61 crystals, our DFT code and VASP agreed within 0.05 eV on a centre and 1 point on a share nine times in ten, but another choice of orbitals often changes a share by 10 to 60% of itself, and typically moves a centre by 0.1 eV, or by 0.3 for an early metal's d and 0.7 for a metal's p."}, "notes": ["Our DFT code projects the states on free atoms' orbitals, made orthogonal by Löwdin's method, and our own script averages over energy, so counts and shares are approximate.", "A shell's centre is the mean energy of the middle 80% of its filled states, over all its element's atoms, and its marks are the means around their 10% and 90% points. Its count includes its share of the bonds, so a formally empty shell has one too.", "Energies are from the Fermi level, and states are counted down to −17 eV. A shell may have gaps between its marks, so its centre is a mean and needn't be a level. Weight in a distant band can pull a mark far out, and the centre too.", "Densities of states are of both spins, and are converged to about 5%, except beside narrow peaks and in dips. Those at the Fermi level are averaged over about 0.1 eV, so beside a steep edge they take in its tail.", "The rest of the states lies in shells that aren't named, such as most elements' outer s, or in no orbital, as between the atoms.", "These states are calculated without spin–orbit coupling, which would split Bi 6p and Se 4p."], "caution": "The crystal's structure or ground state is in some doubt; see the notes after the results.", "values": {"filled_shells": {"Bi 6s": {"electrons_per_atom": 1.9, "centre_eV": -11.1, "lower_mark_eV": -14.1, "upper_mark_eV": -5.1}, "Bi 6p": {"electrons_per_atom": 2.5, "centre_eV": null, "lower_mark_eV": null, "upper_mark_eV": -1.3}, "Se 4p": {"electrons_per_atom": 4.5, "centre_eV": -3.29, "lower_mark_eV": -6.0, "upper_mark_eV": -1.6}}, "states_at_the_fermi_level_per_eV_per_atom": 0.043, "mean_states_per_eV_per_atom_in_ranges_from_the_fermi_level": {"−1.5 to 0 eV": 0.23, "−0.3 to 0 eV": 0.058, "0 to 0.3 eV": 0.046, "0 to 1.5 eV": 0.44}, "shares_at_the_fermi_level_percent": {"Bi 6p": 82, "Se 4p": 8, "Bi 6s": 1, "the rest": 8}, "states_at_the_fermi_level_per_eV_per_atom_of_its_element": {"Bi 6s": 0.001, "Bi 6p": 0.075, "Se 4p": 0.007}}, "structure": {"cell": {"a": 4.19, "c": 99.846}, "sites": [["Bi", "6c", 0, 0, 0.1155], ["Bi", "6c", 0, 0, 0.1755], ["Bi", "6c", 0, 0, 0.3525], ["Bi", "6c", 0, 0, 0.4107], ["Se", "3a", 0, 0, 0], ["Se", "6c", 0, 0, 0.0621], ["Se", "6c", 0, 0, 0.2367], ["Se", "6c", 0, 0, 0.2989], ["Se", "6c", 0, 0, 0.4644]], "relaxed_in": "r²SCAN+rVV10", "starting_structure": "a calculated one from the Materials Project"}, "ground_state": {"method": "r²SCAN+rVV10", "program": "our DFT code", "energy_above_hull_meV_per_atom": 4, "magnetic_order": "none"}, "notes_on_the_results": {"notes": ["Part of Bi 6p lies far down, among the s bands, which pull its lower mark down to −10.4 eV, and can pull its centre too, which comes out at −4.01 eV, so neither is given as a value.", "Within 1.5 eV of the Fermi level the density of states, per eV and atom and averaged over about 0.1 eV, is highest (0.88) at +1.45 eV. Within 1.5 eV of the Fermi level it is lowest (0.036) at −0.05 eV.", "The remaining notes are on the crystal's structure and ground state.", "The ground state's bands, in r²SCAN+rVV10, touch or overlap only slightly, and that functional can close a real gap.", "Spin–orbit coupling takes the ground state's density of states at the Fermi level from 0.04 to 0.09 per eV per atom."]}, "run_times": {"this_property": ["Our DFT code, r²SCAN+rVV10 single point with density of states (17 atoms, 8×8×8 k-mesh, 18×18×18 k-mesh for the density of states): 4.7 min on 16 vCPUs (AMD EPYC)."]}}